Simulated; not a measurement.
{"formula": "BiAlO4", "space_group": "Cmmm", "property": "refractive index and optical absorption", "method": {"name": "r²SCAN by independent particles, moved to HSE06's gap, without excitons, local fields, phonons or spin–orbit coupling", "program": "dft", "known_error": "In our tests on 54 crystals with direct gaps over 1.2 eV, it missed the refractive index measured below the gap by 3% on average, while Abbe numbers were about a quarter too high, and absorption near the edge was often only half the measured."}, "notes": ["The onsets share the error of HSE06's gap. In our tests on 150 semiconductors to which it gave 1 to 4 eV, HSE06 missed the measured gap by 0.3 eV on average, and was up to about 1 eV too narrow in ionic ones."], "caution": "Some of these results are doubtful; see the notes after them.", "values": {"refractive_index_at_long_wavelengths": 2.21, "electronic_permittivity": 4.88, "refractive_index_at_589_nm": 2.43, "refractive_index_at_589_nm_by_polarisation": {"along a": 2.67, "along b": 2.34, "along c": 2.26}, "birefringence_at_long_wavelengths": 0.295, "birefringence_at_589_nm": 0.411, "abbe_number": null, "onset_of_direct_absorption_at_1_per_μm_eV": 2.18, "onset_above_band_gap_eV": 0.72, "onset_of_direct_absorption_at_10_per_μm_eV": 3.15, "direct_absorption_at_589_nm_per_μm": 0.15, "efficiency_of_an_ideal_solar_cell_0.5_μm_thick_by_direct_absorption_percent": 12.5}, "structure": {"cell": {"a": 6.465, "b": 6.555, "c": 3.16}, "sites": [["Bi", "2a", 0, 0, 0], ["Al", "2c", 0.5, 0, 0.5], ["O", "4g", 0.3194, 0, 0], ["O", "4j", 0, 0.2118, 0.5]], "relaxed_in": "r²SCAN", "starting_structure": "a calculated one from the Alexandria database"}, "ground_state": {"method": "r²SCAN", "program": "dft", "energy_above_hull_meV_per_atom": 104, "magnetic_order": "none"}, "notes_on_the_results": {"notes": ["Every transition is moved up by 1.03 eV, which makes the least direct gap 1.46 eV, as in HSE06. That is also its band gap.", "The transition across r²SCAN's least direct gap, at Γ, is forbidden or nearly so: its Kane energy 2|p|²/m is under 0.01 eV. The first transition at that point whose mean Kane energy is 1 eV or more lies 0.68 eV higher.", "Direct absorption that is under 1 per μm, but can still matter in a thick piece, begins at the least direct gap of 1.46 eV.", "Some polarisation reaches 1 per μm at 2.15 eV, and at 2.82 eV all of them do, a spread of 0.67 eV. By axis, it is first reached at 2.25 eV along a, 2.15 eV along b and 2.82 eV along c.", "Up to 8 eV, the mean ε₂, smoothed by 0.1 eV, has peaks of 5.0 at 5.1 eV and 2.7 at 6.6 eV.", "Light of 589 nm lies above the direct gap, so the index there is the real part of a complex one, which we haven't tested and which can change fast with the wavelength. The mean index rises by 0.1131 from 656 to 486 nm, for an Abbe number of 12.7, which doesn't count, since the crystal absorbs at or near those wavelengths.", "Sunlight (AM1.5G) offers 30.3 mA/cm² above the band gap of 1.46 eV, of which a film 500 nm thick on a mirror, with no reflection at its front, absorbs 11.9. With only the radiative loss of a perfect absorber with that gap, a film's efficiency would be 12.5%. That is as uncertain as the absorption near the edge.", "The shift exceeds the gap that it corrects, so the strength of the absorption near the edge is uncertain. If p, d or f levels of Bi form a band edge, spin–orbit coupling mixes them, which can brighten a weak or forbidden transition, though not one that parity forbids, and can shrink the spread between polarisations.", "Spin–orbit coupling, which is left out, widens the least direct gap by 0.06 eV, and may move the onsets by as much.", "The remaining notes are on the crystal's structure and ground state.", "In r²SCAN, a gap as narrow as this crystal's is often half the real one, or less."]}, "run_times": {"this_property": ["HSE06 single point with band energies (6 atoms, 216 k-points, bands at 2 k-points): 10 s on 16 vCPUs (AMD EPYC).", "r²SCAN single point with independent-particle optics (6 atoms, 448 k-points, 112-point k-mesh for the optics, 38 bands, k·p interpolation between the k-points): 22 s on 4 vCPUs (AMD EPYC).", "r²SCAN single point with independent-particle optics (6 atoms, 448 k-points, 1 k-point for the optics, 8 empty bands): 8 s on 4 vCPUs (AMD EPYC).", "Together these used 4.7 vCPU-minutes."]}}